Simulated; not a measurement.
{"subject": "Diffusion of Ni along the coincidence interface of Ir(111) with N-terminated TiN(111)", "series": ["Solutes and the host's own atoms diffusing along the coincidence interface of Ir(111) with N-terminated TiN(111), in which the moving element changes", "Diffusion of Ni along interfaces of Ir (fcc), in which the liner or cap changes"], "method": "Plane-wave PAW r²SCAN, at a cutoff of 570 eV, with no spin–orbit coupling, zero-point energy, tunnelling or entropy. The periodic cell has 184 sites and one defect, 10.9 Å from its images. Its size is fixed, as are the atoms at its second interface, 12.8 Å away through the Ir and 9.0 Å on the other side. The perfect crystal's cell has 108 sites, and meshes that are about as dense. A learned potential proposed the defect's forms and the hops between them, some of several atoms at once, from 4.5 Å into the Ir, where heights are negative, to 1.0 Å beyond the interface. The guest wasn't tried on the sites of the TiN or inside that, where it may lie lower. An optimiser of ours then relaxed on r²SCAN's forces the forms that might be lowest, and the forms and saddles of the lowest routes, aiming at 0.03 eV/Å, on 4 k-points and with a Gaussian smearing of 0.25 eV. It passed by those of the host's hops that the potential, corrected by the case's DFT results, put about 0.3 eV or more under their route's top. Hops in which atoms pass from site to site in a ring round the cell were left out. Each relaxed hop was traced from end to end, in steps that move no atom by more than about 1 Å, so a short one may have no points but its ends and its top. No frequencies were calculated. Each energy is a single point on 25 k-points, with a search for lower electronic states, extrapolated from a smearing of 0.15 eV. There the program solves a few k-points and interpolates to the rest, and the search's trials take a coarser mesh. The other methods are such single points on r²SCAN's deciding structures, on 25 k-points, scaled to their own volume of Ir: PBEsol (480 eV, lengths × 0.9959) and RPBE (480 eV, lengths × 1.011). Lengths, charges and moments are r²SCAN's. A route is a chain of hops that carries Ni on without end, at least partly along the named direction, and its migration barrier is its highest point over that defect's lowest form. A guest and its vacancy or extra atom travel together, within about half the cell's width, so routes on which they part are left out. Each activation energy counts from the lowest state in its own cell, so where the interface binds the mover it can have a higher one than the crystal and still carry more. An activation energy adds the cost of forming that defect from the lowest state of Ni in the same cell, with the host's atoms taken from or given to the perfect crystal.", "known_errors": "In random cases without a gap, a second search, twice as hard and on another potential, changed the easiest direction's value by 0.03 eV on average (2% of the mean value), and by over 0.1 eV in 4 of 32, and the other direction's by 0.02 eV on average (1% of the mean value), and by over 0.1 eV in 3 of 32. In tests, mostly of metals' grain boundaries, a new search in a cell of about twice the area changed the easiest direction's value by 0.15 eV on average (8% of the mean value), and by over 0.1 eV in 7 of 12, and the other direction's by 0.13 eV on average (6% of the mean value), and by over 0.1 eV in 3 of 11. One ordered boundary or interface at 0 K isn't a real one, which is more disordered and has many routes.", "lab_check": "This sort missed its lab check, of activation energies along wires' interfaces. Differences between liners or caps were off by 0.39 eV, or 128% of their measured size. Real liners and caps are often amorphous, and ours are crystals.", "clean_interface": {"method": "r²SCAN", "surface_cells_of_wire_and_partner": [16, 13], "angle_between_their_shortest_lattice_vectors_deg": 13.9, "wire_strain_percent": 0, "partner_principal_strains_percent": [0.8, 0.8], "wire_thickness_A": 12.8, "partner_thickness_A": 8.9, "wire_atoms_in_a_full_layer": 16, "wire_atoms_added_at_the_interface": -3, "wires_outer_layers": [{"atoms": 13, "spacing_from_the_partners_first_layer_A": 1.87}], "pairs_across_the_interface": {"Ir-N": {"shortest_A": 1.98, "within_2.54_A": {"pairs_per_nm2": 12.7, "mean_A": 2.0}}, "Ir-Ti": {"shortest_A": 2.95, "within_3.61_A": {"pairs_per_nm2": 29.3, "mean_A": 3.27}}}, "work_of_separation_J_m2": 2.52, "parted_face": "The faces keep the interface's own arrangement or number of atoms, so they aren't both perfect.", "work_of_adhesion_against_a_perfect_face_J_m2": 1.86, "work_of_parting_one_layer_within_the_wire_J_m2": 4.74, "found_by": "learned potentials' searches over translations and the number of the wire's atoms, with the lowest forms relaxed in r²SCAN. The orientation and termination were chosen, and the interface was kept sharp."}, "in_the_perfect_crystal": [{"defect": "Ni on a site", "searched": {"PET-MAD": {"starts": 5, "forms": 1}, "r²SCAN": {"forms": 1}}, "forms": [{"form": "A", "Ni": {"neighbours_A": {"Ir": [2.7, 2.7, 2.7, 2.7, 2.7, 2.7, 2.7, 2.7, 2.7, 2.7, 2.7, 2.7]}, "next_atom_beyond_those_A": 3.83, "Voronoi_volume_A3": 14.0, "from_the_nearest_Ir_site_A": 0.0, "Bader_charge_e": 0.38, "moment_muB": 0.62}, "over_the_lowest_form_eV": {"r²SCAN": 0.0}}], "lowest_form_over_the_lowest_state_of_Ni_here_eV": {"r²SCAN": 0.0, "PBEsol": 0.0, "RPBE": 0.0}}, {"defect": "Ni in place of Ir, with one Ir vacancy", "searched": {"PET-MAD": {"starts": 20, "forms": 5, "paths": 10}, "r²SCAN": {"forms": 4, "paths": 2}}, "forms": [{"form": "A", "Ni": {"neighbours_A": {"Ir": [2.7, 2.7, 2.7, 2.7, 2.7, 2.7, 2.7, 2.7, 2.71, 2.71, 2.72, 2.72]}, "next_atom_beyond_those_A": 3.83, "Voronoi_volume_A3": 14.0, "from_the_nearest_Ir_site_A": 0.0, "Bader_charge_e": 0.36, "moment_muB": 0.44}, "emptiest_Ir_site_before_it_was_emptied": {"neighbours_A": {"Ir": [2.72, 2.72, 2.72, 2.72, 2.72, 2.72, 2.72, 2.72, 2.72, 2.72, 2.72, 2.72]}, "next_atom_beyond_those_A": 3.84, "Voronoi_volume_A3": 14.2}, "nearest_atom_to_that_site_now_A": 2.67, "Ni_to_that_A": 4.71, "over_the_lowest_form_eV": {"r²SCAN": 0.0}}, {"form": "B", "Ni": {"neighbours_A": {"Ir": [2.7, 2.7, 2.7, 2.7, 2.7, 2.7, 2.71, 2.71, 2.71, 2.71, 2.72, 2.74]}, "next_atom_beyond_those_A": 3.83, "Voronoi_volume_A3": 14.0, "from_the_nearest_Ir_site_A": 0.01, "Bader_charge_e": 0.4, "moment_muB": 0.69}, "emptiest_Ir_site_before_it_was_emptied": {"neighbours_A": {"Ir": [2.72, 2.72, 2.72, 2.72, 2.72, 2.72, 2.72, 2.72, 2.72, 2.72, 2.72, 2.72]}, "next_atom_beyond_those_A": 3.84, "Voronoi_volume_A3": 14.2}, "nearest_atom_to_that_site_now_A": 2.68, "Ni_to_that_A": 5.43, "over_the_lowest_form_eV": {"r²SCAN": 0.03}}, {"form": "C", "Ni": {"neighbours_A": {"Ir": [2.7, 2.7, 2.71, 2.71, 2.71, 2.71, 2.71, 2.71, 2.71, 2.71, 2.73, 2.73]}, "next_atom_beyond_those_A": 3.83, "Voronoi_volume_A3": 14.1, "from_the_nearest_Ir_site_A": 0.0, "Bader_charge_e": 0.37, "moment_muB": 0.54}, "emptiest_Ir_site_before_it_was_emptied": {"neighbours_A": {"Ir": [2.72, 2.72, 2.72, 2.72, 2.72, 2.72, 2.72, 2.72, 2.72, 2.72, 2.72, 2.72]}, "next_atom_beyond_those_A": 3.84, "Voronoi_volume_A3": 14.2}, "nearest_atom_to_that_site_now_A": 2.68, "Ni_to_that_A": 6.08, "over_the_lowest_form_eV": {"r²SCAN": 0.07}}, {"form": "D", "Ni": {"neighbours_A": {"Ir": [2.66, 2.66, 2.66, 2.67, 2.68, 2.68, 2.72, 2.72, 2.72, 2.73, 2.77]}, "next_atom_beyond_those_A": 3.76, "Voronoi_volume_A3": 15.0, "from_the_nearest_Ir_site_A": 0.06, "Bader_charge_e": 0.36, "moment_muB": 0.37}, "emptiest_Ir_site_before_it_was_emptied": {"neighbours_A": {"Ir": [2.72, 2.72, 2.72, 2.72, 2.72, 2.72, 2.72, 2.72, 2.72, 2.72, 2.72, 2.72]}, "next_atom_beyond_those_A": 3.84, "Voronoi_volume_A3": 14.2}, "nearest_atom_to_that_site_now_A": 2.66, "Ni_to_that_A": 2.66, "over_the_lowest_form_eV": {"r²SCAN": 0.09}}], "lowest_form_over_the_lowest_state_of_Ni_here_eV": {"r²SCAN": 1.66, "PBEsol": 1.89, "RPBE": 1.56}, "main_hops": [{"hop": 1, "between_forms": ["D", "D"], "atoms_that_move_A": [["Ni", 2.61]], "Ni_at_the_top": {"neighbours_A": {"Ir": [2.42, 2.42, 2.42, 2.42]}, "next_atom_beyond_those_A": 2.95, "Voronoi_volume_A3": 17.3, "Bader_charge_e": 0.46, "moment_muB": 0.96}, "top_over_its_two_ends_eV": {"r²SCAN": [1.18, 1.18]}, "top_over_the_lowest_form_eV": {"r²SCAN": 1.27}}, {"hop": 2, "between_forms": ["D", "D"], "atoms_that_move_A": [["Ir", 2.64]], "Ir_at_the_top": {"neighbours_A": {"Ni": [2.38], "Ir": [2.46, 2.49, 2.58, 2.74, 2.74]}, "next_atom_beyond_those_A": 3.14, "Voronoi_volume_A3": 17.6, "Bader_charge_e": 0.04, "moment_muB": 0.0}, "top_over_its_two_ends_eV": {"r²SCAN": [2.23, 2.23]}, "top_over_the_lowest_form_eV": {"r²SCAN": 2.33}}], "lowest_route_in_any_direction": {"hops_in_a_repeat": 4, "repeat_A": 2.72, "highest_hop": 2, "migration_barrier_eV": {"r²SCAN": 2.33, "PBEsol": 2.44, "RPBE": 2.21}}}, {"defect": "Ni as an interstitial, or on a site beside an interstitial Ir atom", "not_calculated": "The learned potential put this defect's forms, and any routes that it found, over 1 eV above another's."}], "at_the_interface": [{"defect": "Ni on a site", "searched": {"PET-MAD": {"starts": 45, "forms": 29}, "r²SCAN": {"forms": 6}}, "forms": [{"form": "A", "Ni": {"height_A": -0.87, "neighbours_A": {"N": [1.91]}, "next_atom_beyond_those_A": 2.6, "Voronoi_volume_A3": 15.1, "from_the_nearest_Ir_site_A": 0.13, "Bader_charge_e": 0.53, "moment_muB": 0.59}, "over_the_lowest_form_eV": {"r²SCAN": 0.0}}, {"form": "B", "Ni": {"height_A": -0.9, "neighbours_A": {"N": [1.92]}, "next_atom_beyond_those_A": 2.57, "Voronoi_volume_A3": 15.4, "from_the_nearest_Ir_site_A": 0.11, "Bader_charge_e": 0.56, "moment_muB": 0.8}, "over_the_lowest_form_eV": {"r²SCAN": 0.03}}], "lowest_form_over_the_lowest_state_of_Ni_here_eV": {"r²SCAN": 0.29, "RPBE": 0.16}}, {"defect": "Ni in place of Ir, with one Ir vacancy", "not_calculated": "The learned potential put this defect's forms, and any routes that it found, over 1 eV above another's."}, {"defect": "Ni as an interstitial, or on a site beside an interstitial Ir atom", "searched": {"PET-MAD": {"starts": 328, "forms": 150, "paths": 587}, "r²SCAN": {"forms": 31, "paths": 29, "further_tops_looked_at": 3}}, "forms": [{"form": "A", "Ni": {"height_A": -1.01, "neighbours_A": {"N": [2.38, 2.4], "Ir": [2.5, 2.51, 2.59, 2.59, 2.69, 2.69, 2.73], "Ti": [2.97]}, "next_atom_beyond_those_A": 3.06, "Voronoi_volume_A3": 13.8, "from_the_nearest_Ir_site_A": 2.4, "Bader_charge_e": 0.44, "moment_muB": 0.35}, "over_the_lowest_form_eV": {"r²SCAN": 0.0}}, {"form": "B", "Ni": {"height_A": -0.99, "neighbours_A": {"N": [2.22, 2.52], "Ir": [2.48, 2.55, 2.58, 2.6, 2.64, 2.74, 2.77], "Ti": [2.92]}, "next_atom_beyond_those_A": 3.15, "Voronoi_volume_A3": 13.9, "from_the_nearest_Ir_site_A": 0.26, "Bader_charge_e": 0.45, "moment_muB": 0.38}, "Ir_atom_farthest_off_a_site": {"height_A": -0.92, "neighbours_A": {"N": [2.1, 2.63], "Ni": [2.48], "Ir": [2.59, 2.66, 2.7, 2.72, 2.74, 2.77]}, "next_atom_beyond_those_A": 3.0, "Voronoi_volume_A3": 14.1, "from_the_nearest_Ir_site_A": 2.22}, "Ni_to_that_A": 2.48, "host_atoms_well_off_their_sites": 1, "over_the_lowest_form_eV": {"r²SCAN": 0.07}}, {"form": "C", "Ni": {"height_A": -1.02, "neighbours_A": {"Ir": [2.5, 2.51, 2.51, 2.61, 2.61, 2.64, 2.85, 2.89, 2.9], "N": [2.57, 2.58, 2.63], "Ti": [2.96]}, "next_atom_beyond_those_A": 3.74, "Voronoi_volume_A3": 13.1, "from_the_nearest_Ir_site_A": 2.43, "Bader_charge_e": 0.41, "moment_muB": 0.31}, "over_the_lowest_form_eV": {"r²SCAN": 0.17}}, {"form": "D", "Ni": {"height_A": -1.02, "neighbours_A": {"N": [2.48, 2.6, 2.63], "Ir": [2.52, 2.52, 2.53, 2.6, 2.61, 2.63, 2.86, 2.91], "Ti": [2.93]}, "next_atom_beyond_those_A": 3.75, "Voronoi_volume_A3": 13.6, "from_the_nearest_Ir_site_A": 2.42, "Bader_charge_e": 0.41, "moment_muB": 0.19}, "host_atoms_well_off_their_sites": 2, "over_the_lowest_form_eV": {"r²SCAN": 0.52}}, {"form": "E", "Ni": {"height_A": -0.92, "neighbours_A": {"N": [2.04]}, "next_atom_beyond_those_A": 2.47, "Voronoi_volume_A3": 13.9, "from_the_nearest_Ir_site_A": 0.26, "Bader_charge_e": 0.5, "moment_muB": 0.55}, "Ir_atom_farthest_off_a_site": {"height_A": -0.94, "neighbours_A": {"N": [2.19, 2.67, 2.73], "Ni": [2.47], "Ir": [2.61, 2.63, 2.64, 2.64, 2.73, 2.82], "Ti": [2.86]}, "next_atom_beyond_those_A": 3.04, "Voronoi_volume_A3": 13.8, "from_the_nearest_Ir_site_A": 2.22}, "Ni_to_that_A": 2.47, "host_atoms_well_off_their_sites": 3, "over_the_lowest_form_eV": {"r²SCAN": 0.58}}, {"form": "F", "Ni": {"height_A": -0.96, "neighbours_A": {"N": [2.19, 2.62, 2.86], "Ir": [2.47, 2.52, 2.54, 2.6, 2.63, 2.74, 2.78, 2.88], "Ti": [2.87]}, "next_atom_beyond_those_A": 3.65, "Voronoi_volume_A3": 13.2, "from_the_nearest_Ir_site_A": 0.39, "Bader_charge_e": 0.42, "moment_muB": -0.0}, "Ir_atom_farthest_off_a_site": {"height_A": -0.9, "neighbours_A": {"N": [2.04]}, "next_atom_beyond_those_A": 2.56, "Voronoi_volume_A3": 15.0, "from_the_nearest_Ir_site_A": 2.09}, "Ni_to_that_A": 5.18, "host_atoms_well_off_their_sites": 2, "over_the_lowest_form_eV": {"r²SCAN": 0.72}}, {"form": "G", "Ni": {"height_A": -0.94, "neighbours_A": {"N": [2.0]}, "next_atom_beyond_those_A": 2.47, "Voronoi_volume_A3": 14.1, "from_the_nearest_Ir_site_A": 0.25, "Bader_charge_e": 0.46, "moment_muB": 0.32}, "Ir_atom_farthest_off_a_site": {"height_A": -0.94, "neighbours_A": {"N": [2.22, 2.61, 2.71], "Ni": [2.47], "Ir": [2.6, 2.62, 2.62, 2.63, 2.76, 2.83], "Ti": [2.87]}, "next_atom_beyond_those_A": 3.11, "Voronoi_volume_A3": 13.9, "from_the_nearest_Ir_site_A": 2.23}, "Ni_to_that_A": 2.47, "host_atoms_well_off_their_sites": 2, "over_the_lowest_form_eV": {"r²SCAN": 0.88}}, {"form": "H", "Ni": {"height_A": -0.88, "neighbours_A": {"N": [1.98]}, "next_atom_beyond_those_A": 2.55, "Voronoi_volume_A3": 13.0, "from_the_nearest_Ir_site_A": 0.21, "Bader_charge_e": 0.46, "moment_muB": 0.4}, "Ir_atom_farthest_off_a_site": {"height_A": -0.9, "neighbours_A": {"N": [2.28, 2.35, 2.99], "Ni": [2.55], "Ir": [2.58, 2.64, 2.66, 2.68, 2.72, 2.79, 2.97], "Ti": [2.97]}, "next_atom_beyond_those_A": 3.4, "Voronoi_volume_A3": 13.7, "from_the_nearest_Ir_site_A": 2.42}, "Ni_to_that_A": 2.55, "host_atoms_well_off_their_sites": 2, "over_the_lowest_form_eV": {"r²SCAN": 1.2}}], "lowest_form_over_the_lowest_state_of_Ni_here_eV": {"r²SCAN": 0.0, "PBEsol": 0.0, "RPBE": 0.0}, "main_hops": [{"hop": 1, "between_forms": ["F", "E"], "atoms_that_move_A": [["Ni", 2.53]], "Ni_at_the_top": {"height_A": -0.79, "neighbours_A": {"N": [1.84]}, "next_atom_beyond_those_A": 2.4, "Voronoi_volume_A3": 15.6, "Bader_charge_e": 0.49, "moment_muB": -0.0}, "top_over_its_two_ends_eV": {"r²SCAN": [0.64, 0.78]}, "top_over_the_lowest_form_eV": {"r²SCAN": 1.36}}, {"hop": 2, "between_forms": ["one that isn't listed", "one that isn't listed"], "atoms_that_move_A": [["Ir", 1.95]], "Ir_at_the_top": {"height_A": -0.97, "neighbours_A": {"N": [1.95]}, "next_atom_beyond_those_A": 2.45, "Voronoi_volume_A3": 16.7, "Bader_charge_e": 0.27, "moment_muB": 0.01}, "top_over_the_lowest_form_eV": {"r²SCAN": 1.47}}, {"hop": 3, "between_forms": ["one that isn't listed", "one that isn't listed"], "atoms_that_move_A": [["Ir", 2.08]], "Ir_at_the_top": {"height_A": -0.92, "neighbours_A": {"N": [1.91]}, "next_atom_beyond_those_A": 2.41, "Voronoi_volume_A3": 18.3, "Bader_charge_e": 0.3, "moment_muB": -0.0}, "top_over_the_lowest_form_eV": {"r²SCAN": 1.51}}, {"hop": 4, "between_forms": ["D", "C"], "atoms_that_move_A": [["Ir", 2.01], ["Ir", 1.96]], "Ir_at_the_top": {"height_A": -0.89, "neighbours_A": {"N": [1.93]}, "next_atom_beyond_those_A": 2.44, "Voronoi_volume_A3": 16.8, "Bader_charge_e": 0.33, "moment_muB": -0.0}, "top_over_its_two_ends_eV": {"r²SCAN": [1.05, 1.4]}, "top_over_the_lowest_form_eV": {"r²SCAN": 1.57}}, {"hop": 5, "between_forms": ["one that isn't listed", "H"], "atoms_that_move_A": [["Ir", 1.9]], "Ir_at_the_top": {"height_A": -0.99, "neighbours_A": {"N": [1.95]}, "next_atom_beyond_those_A": 2.44, "Voronoi_volume_A3": 16.3, "Bader_charge_e": 0.2, "moment_muB": -0.0}, "top_over_the_lowest_form_eV": {"r²SCAN": 1.69}}, {"hop": 6, "between_forms": ["H", "G"], "atoms_that_move_A": [["Ni", 2.75]], "Ni_at_the_top": {"height_A": -0.8, "neighbours_A": {"N": [1.83]}, "next_atom_beyond_those_A": 2.41, "Voronoi_volume_A3": 15.7, "Bader_charge_e": 0.49, "moment_muB": -0.0}, "top_over_its_two_ends_eV": {"r²SCAN": [0.53, 0.86]}, "top_over_the_lowest_form_eV": {"r²SCAN": 1.73}}, {"hop": 7, "between_forms": ["G", "one that isn't listed"], "atoms_that_move_A": [["Ir", 1.9]], "Ir_at_the_top": {"height_A": -0.97, "neighbours_A": {"N": [1.95]}, "next_atom_beyond_those_A": 2.45, "Voronoi_volume_A3": 16.5, "Bader_charge_e": 0.26, "moment_muB": -0.0}, "top_over_the_lowest_form_eV": {"r²SCAN": 1.74}}], "lowest_route_along_[-101]": {"hops_in_a_repeat": 20, "repeat_A": {"[-101]": 10.87, "[1-21]": 0.0}, "highest_hop": 4, "migration_barrier_eV": {"r²SCAN": 1.57, "PBEsol": 1.79, "RPBE": 1.41}}, "lowest_route_along_[1-21]": {"hops_in_a_repeat": 17, "repeat_A": {"[-101]": 5.44, "[1-21]": 9.42}, "highest_hop": 7, "migration_barrier_eV": {"r²SCAN": 1.74, "PBEsol": 1.85, "RPBE": 1.61}}}], "result": {"in the perfect crystal": {"carried_in_r²SCAN_by": "Ni in place of Ir, with one Ir vacancy", "activation_energy_eV": {"r²SCAN": 3.98, "PBEsol": 4.33, "RPBE": 3.77}}, "along [-101]": {"carried_in_r²SCAN_by": "Ni as an interstitial, or on a site beside an interstitial Ir atom", "activation_energy_eV": {"r²SCAN": 1.57, "PBEsol": 1.79, "RPBE": 1.41}}, "along [1-21]": {"carried_in_r²SCAN_by": "Ni as an interstitial, or on a site beside an interstitial Ir atom", "activation_energy_eV": {"r²SCAN": 1.74, "PBEsol": 1.85, "RPBE": 1.61}}, "segregation_energy_eV_negative_if_bound": {"r²SCAN": -0.76, "RPBE": -0.6}, "easiest_top_over_the_lowest_state_in_the_perfect_crystal_eV": {"r²SCAN": 0.81, "RPBE": 0.81}, "easiest_direction_less_the_perfect_crystal_eV": {"r²SCAN": -2.41, "PBEsol": -2.53, "RPBE": -2.36}, "with_the_segregation_energy_counted": {"about": "That difference plus the segregation energy is the change in the activation energy of the flux of Ni, while it's dilute and in equilibrium with the perfect crystal. A strongly bound one soon fills its sites, and then gains less.", "easiest_direction_less_the_perfect_crystal_eV": {"r²SCAN": -3.17, "PBEsol": -3.55, "RPBE": -2.96}, "agreement": "The methods agree on the sign. In r²SCAN, PBEsol and RPBE that flux has a lower activation energy along the interface. They span 0.59 eV, or 17% of the largest."}, "log10_rates": {"about": "The common logarithm of (kT/h) exp(−E/kT), per second, with that activation energy as E. The prefactor is assumed, and entropies and correlation are left out, so it may be off by a few powers of ten.", "at_100_C": {"easiest direction": {"r²SCAN": -8.3, "PBEsol": -11.3, "RPBE": -6.2, "spread": 5.1}, "perfect crystal": {"r²SCAN": -40.9, "PBEsol": -45.6, "RPBE": -38.0, "spread": 7.6}}, "at_400_C": {"easiest direction": {"r²SCAN": 1.4, "PBEsol": -0.3, "RPBE": 2.6, "spread": 2.9}, "perfect crystal": {"r²SCAN": -16.7, "PBEsol": -19.3, "RPBE": -15.1, "spread": 4.2}}}}, "structures": {"of": "Ni as an interstitial, or on a site beside an interstitial Ir atom, at the interface, relaxed in r²SCAN", "cell_A": [[10.8748, 0.0, 0.0], [-5.4374, 9.4178, 0.0], [0.0246, 1.0838, 21.7513]], "interface_at_z_A": 10.88, "symbols": "Ti Ti Ti Ti Ti Ti Ti Ti Ti Ti Ti Ti Ti N N N N N N N N N N N N N Ir Ir Ir Ir Ir Ir Ir Ir Ir Ir Ir Ir Ir Ir Ir Ir N N N N N N N N N N N N N Ti Ti Ti Ti Ti Ti Ti Ti Ti Ti Ti Ti Ti N N N N N N N N N N N N N Ti Ti Ti Ti Ti Ti Ti Ti Ti Ti Ti Ti Ti N N N N N N N N N N N N N Ir Ir Ir Ir Ir Ir Ir Ir Ir Ir Ir Ir Ir Ir Ir Ir Ir Ir Ir Ir Ir Ir Ir Ir Ir Ir Ir Ir Ir Ir Ir Ir Ir Ir Ir Ir Ir Ir Ir Ir Ir Ir Ir Ir Ir Ir Ir Ir Ir Ir Ir Ir Ir Ir Ir Ir Ir Ir Ir Ir Ir Ir Ir Ir Ir Ir Ir Ir Ir Ir Ir Ir Ir Ir Ir Ir Ir Ni", "lowest_form_A": [[-1.74, 6.81, 17.89], [-3.87, 8.96, 17.81], [6.26, 5.95, 17.87], [-0.41, 1.74, 17.83], [4.16, 8.18, 17.8], [3.39, 5.27, 17.8], [8.43, 3.88, 17.87], [7.55, 0.94, 17.8], [1.25, 7.51, 17.8], [0.48, 4.67, 17.81], [5.47, 3.04, 17.79], [-0.9, 9.64, 17.83], [2.5, 2.42, 17.76], [-3.46, 7.29, 18.78], [5.38, 9.48, 18.75], [4.62, 6.47, 18.8], [8.8, 2.2, 18.81], [2.51, 8.69, 18.97], [1.76, 5.81, 18.75], [6.7, 4.22, 18.77], [5.82, 1.37, 18.75], [-0.46, 7.97, 18.8], [-1.16, 5.14, 18.77], [3.79, 3.55, 18.68], [-2.59, 10.16, 18.69], [0.88, 2.96, 18.69], [5.29, 10.16, 20.67], [9.23, 3.09, 20.64], [7.95, 5.56, 20.82], [6.76, 7.88, 20.67], [-2.85, 10.26, 20.67], [1.11, 3.15, 20.68], [-0.32, 5.43, 20.66], [-1.41, 7.91, 20.64], [-0.14, 10.37, 20.66], [3.84, 3.27, 20.67], [2.39, 5.57, 20.67], [1.18, 7.92, 20.71], [2.51, 10.25, 20.71], [6.53, 3.37, 20.66], [5.17, 5.69, 20.64], [3.86, 7.93, 20.71], [8.74, 2.16, 11.78], [6.65, 4.4, 11.81], [5.91, 1.41, 11.76], [4.6, 6.55, 11.73], [3.71, 3.62, 11.66], [2.98, 0.67, 11.87], [2.56, 8.68, 11.77], [1.64, 5.75, 11.86], [0.76, 2.87, 11.81], [5.44, 9.45, 11.75], [-0.38, 7.92, 11.91], [-1.3, 5.08, 11.91], [-3.32, 7.28, 11.9], [-0.9, 3.36, 12.78], [7.9, 5.58, 12.8], [7.09, 2.69, 12.72], [5.84, 7.75, 12.77], [4.94, 4.84, 12.65], [4.24, 1.92, 12.62], [3.77, 9.91, 12.78], [2.91, 7.0, 12.76], [2.05, 4.04, 12.71], [1.27, 1.16, 12.76], [0.9, 9.16, 12.77], [-0.01, 6.23, 12.8], [-2.03, 8.43, 12.81], [8.35, 3.86, 14.11], [6.26, 6.04, 14.11], [5.43, 3.12, 14.05], [4.19, 8.21, 14.07], [3.36, 5.3, 14.06], [2.5, 2.42, 14.06], [7.53, 0.95, 14.08], [1.27, 7.48, 14.11], [0.4, 4.58, 14.12], [-0.43, 1.69, 14.08], [-0.83, 9.65, 14.1], [-1.68, 6.76, 14.16], [-3.78, 8.93, 14.11], [-1.27, 5.08, 15.33], [-3.37, 7.26, 15.33], [6.68, 4.34, 15.3], [5.4, 9.44, 15.29], [4.62, 6.54, 15.28], [3.78, 3.62, 15.22], [8.74, 2.15, 15.3], [2.53, 8.68, 15.3], [1.72, 5.8, 15.29], [0.8, 2.9, 15.27], [5.86, 1.4, 15.26], [-0.39, 7.95, 15.33], [-2.51, 10.15, 15.26], [7.94, 5.55, 16.53], [5.83, 7.73, 16.49], [5.02, 4.82, 16.46], [3.75, 9.9, 16.51], [2.93, 7.0, 16.5], [2.11, 4.11, 16.44], [7.11, 2.64, 16.48], [0.84, 9.17, 16.5], [0.02, 6.29, 16.5], [-0.84, 3.38, 16.48], [4.18, 1.92, 16.43], [-2.1, 8.45, 16.49], [1.24, 1.21, 16.45], [-4.26, 8.4, 1.11], [-0.23, 1.31, 1.11], [-1.6, 3.64, 1.15], [-2.89, 6.06, 1.15], [-1.56, 8.41, 1.11], [2.49, 1.34, 1.1], [1.11, 3.66, 1.11], [-0.2, 6.03, 1.11], [1.13, 8.41, 1.14], [5.19, 1.37, 1.11], [3.83, 3.7, 1.12], [2.49, 6.03, 1.14], [3.87, 8.4, 1.13], [7.89, 1.32, 1.11], [6.53, 3.72, 1.15], [5.22, 6.08, 1.11], [-2.94, 7.62, 3.35], [1.13, 0.56, 3.33], [-0.24, 2.9, 3.34], [-1.58, 5.26, 3.36], [-0.22, 7.62, 3.35], [3.84, 0.56, 3.34], [2.48, 2.91, 3.34], [1.14, 5.26, 3.34], [2.5, 7.62, 3.33], [6.57, 0.55, 3.32], [5.21, 2.9, 3.35], [3.86, 5.27, 3.34], [5.23, 7.62, 3.32], [9.29, 0.55, 3.33], [7.92, 2.9, 3.34], [6.58, 5.26, 3.33], [-1.58, 6.83, 5.56], [-2.95, 9.19, 5.56], [1.14, 2.13, 5.57], [-0.21, 4.48, 5.56], [1.14, 6.84, 5.56], [-0.24, 9.19, 5.56], [3.84, 2.13, 5.56], [2.5, 4.49, 5.55], [3.86, 6.84, 5.56], [2.49, 9.19, 5.56], [6.56, 2.12, 5.56], [5.22, 4.47, 5.56], [6.58, 6.82, 5.56], [5.21, 9.19, 5.56], [9.29, 2.12, 5.56], [7.94, 4.47, 5.57], [-0.2, 6.07, 7.78], [-1.62, 8.41, 7.78], [2.45, 1.37, 7.81], [1.19, 3.74, 7.78], [2.54, 6.09, 7.78], [1.12, 8.44, 7.78], [5.16, 1.36, 7.78], [3.89, 3.69, 7.77], [5.25, 6.0, 7.76], [3.86, 8.42, 7.77], [7.91, 1.32, 7.78], [6.59, 3.64, 7.79], [-2.92, 6.01, 7.77], [-4.34, 8.39, 7.78], [-0.25, 1.34, 7.78], [-1.56, 3.67, 7.78], [1.25, 5.41, 9.94], [-0.28, 7.7, 9.94], [3.62, 0.55, 9.97], [2.69, 3.05, 9.95], [2.5, 7.88, 9.94], [6.39, 0.7, 9.94], [6.65, 5.08, 9.93], [-4.58, 9.85, 9.96], [8.14, 2.73, 9.95], [-1.5, 5.22, 9.94], [-3.02, 7.53, 9.94], [-0.03, 2.95, 9.95], [5.14, 7.42, 9.96], [3.97, 5.2, 9.87]], "top_of_the_easiest_route_A": [[-1.74, 6.81, 17.89], [-3.87, 8.96, 17.81], [6.26, 5.95, 17.87], [-0.41, 1.74, 17.83], [4.16, 8.18, 17.8], [3.39, 5.27, 17.8], [8.43, 3.88, 17.87], [7.55, 0.94, 17.8], [1.25, 7.51, 17.8], [0.48, 4.67, 17.81], [5.47, 3.04, 17.79], [-0.9, 9.64, 17.83], [2.5, 2.42, 17.76], [-3.46, 7.29, 18.78], [5.38, 9.48, 18.75], [4.62, 6.47, 18.8], [8.8, 2.2, 18.81], [2.51, 8.69, 18.97], [1.76, 5.81, 18.75], [6.7, 4.22, 18.77], [5.82, 1.37, 18.75], [-0.46, 7.97, 18.8], [-1.16, 5.14, 18.77], [3.79, 3.55, 18.68], [-2.59, 10.16, 18.69], [0.88, 2.96, 18.69], [5.29, 10.16, 20.67], [9.23, 3.09, 20.64], [7.95, 5.56, 20.82], [6.76, 7.88, 20.67], [-2.85, 10.26, 20.67], [1.11, 3.15, 20.68], [-0.32, 5.43, 20.66], [-1.41, 7.91, 20.64], [-0.14, 10.37, 20.66], [3.84, 3.27, 20.67], [2.39, 5.57, 20.67], [1.18, 7.92, 20.71], [2.51, 10.25, 20.71], [6.53, 3.37, 20.66], [5.17, 5.69, 20.64], [3.86, 7.93, 20.71], [8.82, 2.16, 11.71], [6.72, 4.38, 11.82], [5.96, 1.4, 11.8], [4.66, 6.56, 11.78], [3.86, 3.62, 11.8], [3.05, 0.68, 11.89], [2.59, 8.66, 11.78], [1.69, 5.74, 11.82], [0.82, 2.88, 11.88], [5.48, 9.45, 11.79], [-0.34, 7.9, 11.91], [-1.25, 5.05, 11.87], [-3.29, 7.26, 11.91], [-0.84, 3.34, 12.82], [7.97, 5.57, 12.8], [7.16, 2.67, 12.73], [5.89, 7.76, 12.79], [5.06, 4.88, 12.72], [4.32, 1.9, 12.76], [3.8, 9.92, 12.8], [2.96, 6.98, 12.73], [2.15, 4.06, 12.71], [1.34, 1.18, 12.74], [0.93, 9.15, 12.78], [0.04, 6.2, 12.79], [-1.99, 8.43, 12.8], [8.39, 3.85, 14.11], [6.3, 6.03, 14.11], [5.49, 3.12, 14.09], [4.21, 8.2, 14.09], [3.38, 5.29, 14.07], [2.55, 2.4, 14.09], [7.57, 0.95, 14.09], [1.3, 7.46, 14.11], [0.44, 4.58, 14.12], [-0.4, 1.69, 14.09], [-0.79, 9.64, 14.12], [-1.65, 6.74, 14.15], [-3.74, 8.93, 14.12], [-1.24, 5.07, 15.34], [-3.34, 7.24, 15.33], [6.71, 4.32, 15.3], [5.43, 9.44, 15.29], [4.64, 6.54, 15.3], [3.81, 3.62, 15.25], [8.77, 2.15, 15.31], [2.56, 8.67, 15.3], [1.74, 5.79, 15.28], [0.84, 2.9, 15.27], [5.9, 1.39, 15.29], [-0.37, 7.94, 15.33], [-2.49, 10.13, 15.28], [7.96, 5.55, 16.53], [5.85, 7.72, 16.5], [5.04, 4.82, 16.47], [3.77, 9.89, 16.51], [2.95, 7.0, 16.5], [2.13, 4.1, 16.44], [7.13, 2.63, 16.5], [0.86, 9.16, 16.51], [0.04, 6.28, 16.5], [-0.82, 3.38, 16.49], [4.2, 1.91, 16.44], [-2.08, 8.44, 16.49], [1.26, 1.21, 16.45], [-4.28, 8.4, 1.11], [-0.24, 1.31, 1.11], [-1.62, 3.64, 1.15], [-2.92, 6.07, 1.15], [-1.57, 8.42, 1.11], [2.48, 1.34, 1.1], [1.09, 3.66, 1.11], [-0.22, 6.03, 1.1], [1.11, 8.41, 1.13], [5.17, 1.37, 1.11], [3.81, 3.71, 1.11], [2.47, 6.03, 1.13], [3.85, 8.4, 1.13], [7.88, 1.32, 1.1], [6.51, 3.72, 1.14], [5.2, 6.08, 1.11], [-2.97, 7.62, 3.34], [1.1, 0.57, 3.32], [-0.26, 2.91, 3.33], [-1.62, 5.26, 3.34], [-0.25, 7.63, 3.34], [3.81, 0.57, 3.34], [2.45, 2.92, 3.33], [1.1, 5.28, 3.31], [2.47, 7.62, 3.32], [6.54, 0.56, 3.32], [5.18, 2.91, 3.34], [3.83, 5.28, 3.32], [5.2, 7.63, 3.32], [9.26, 0.55, 3.32], [7.9, 2.9, 3.34], [6.55, 5.26, 3.33], [-1.62, 6.84, 5.54], [-3.0, 9.19, 5.56], [1.1, 2.13, 5.57], [-0.26, 4.49, 5.53], [1.09, 6.85, 5.54], [-0.29, 9.2, 5.56], [3.79, 2.13, 5.55], [2.45, 4.5, 5.53], [3.82, 6.85, 5.56], [2.45, 9.2, 5.56], [6.52, 2.12, 5.56], [5.18, 4.48, 5.52], [6.54, 6.82, 5.53], [5.17, 9.19, 5.56], [9.26, 2.12, 5.56], [7.9, 4.47, 5.55], [-0.27, 6.08, 7.76], [-1.68, 8.4, 7.76], [2.37, 1.39, 7.83], [1.1, 3.81, 7.71], [2.47, 6.11, 7.77], [1.06, 8.46, 7.76], [5.09, 1.38, 7.79], [3.81, 3.78, 7.68], [5.18, 5.99, 7.76], [3.82, 8.41, 7.77], [7.87, 1.35, 7.77], [6.53, 3.67, 7.75], [-2.99, 6.01, 7.76], [-4.38, 8.35, 7.75], [-0.27, 1.37, 7.79], [-1.62, 3.69, 7.76], [1.17, 5.46, 9.91], [-0.31, 7.69, 9.93], [3.62, 0.45, 9.97], [3.76, 2.98, 9.98], [2.42, 7.86, 9.94], [6.37, 0.72, 9.94], [6.59, 5.03, 9.94], [5.03, 7.3, 9.95], [-4.58, 9.69, 9.98], [8.09, 2.78, 9.94], [-1.55, 5.22, 9.91], [-3.08, 7.49, 9.94], [1.27, 2.79, 9.98], [-1.64, 0.56, 9.85]]}, "run_times": ["search for forms and paths on the learned potential PET-MAD, 15 runs (107 to 185 atoms): 2 to 872 s each on 8 vCPUs (AMD EPYC, Intel Xeon).", "search for forms and paths on the learned potential PET-MAD, 2 runs (183 to 185 atoms): 5,030 to 9,605 s each on 16 vCPUs (Intel Xeon).", "force constants on the learned potential PET-MAD, from which DFT's optimiser starts, 30 runs (184 to 185 atoms): 58 to 316 s each on 8 vCPUs (AMD EPYC, Intel Xeon).", "r²SCAN relaxations of forms, paths and saddles in the DFT code, 31 runs (184 to 185 atoms): 44 to 275 s each on one H100.", "r²SCAN single point, with a search for lower electronic states, in the DFT code, 24 runs (107 to 185 atoms): 35 to 93 s each on one H100.", "PBEsol stresses of the perfect crystal, for its lattice, in the DFT code (1 atoms): 5 s on 16 vCPUs (AMD EPYC).", "PBEsol single point, with a search for lower electronic states, in the DFT code, 10 runs (107 to 185 atoms): 21 to 40 s each on one H100.", "RPBE stresses of the perfect crystal, for its lattice, in the DFT code (1 atoms): 5 s on 16 vCPUs (AMD EPYC).", "RPBE single point, with a search for lower electronic states, in the DFT code, 10 runs (107 to 185 atoms): 22 to 44 s each on one H100.", "r²SCAN single point, with a search for lower electronic states, in the DFT code, 2 runs (108 to 184 atoms): 49 to 69 s each on one H200.", "PBEsol single point, with a search for lower electronic states, in the DFT code, 2 runs (108 to 184 atoms): 20 to 37 s each on one H200.", "RPBE single point, with a search for lower electronic states, in the DFT code, 2 runs (108 to 184 atoms): 27 to 37 s each on one H200.", "r²SCAN relaxations of forms, paths and saddles in the DFT code, 6 runs (107 to 108 atoms): 628 to 1,552 s each on 16 vCPUs (AMD EPYC 9755, Intel Xeon 6975P-C)."]}